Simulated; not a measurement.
{"formula": "InMoO4", "space_group": "Cmmm", "property": "effective masses", "method": {"name": "r²SCAN+U without spin–orbit coupling or phonons, as the bare bands' conductivity masses, averaged over each edge's carriers at 300 K", "program": "The DFT code and BoltzTraP2 26.3.1", "known_error": "We have no test on magnets, whose masses depend strongly on the functional and the U."}, "notes": ["A carrier's mass is the harmonic mean over directions.", "The distance to the next band is the least at one k-point, among the states within 0.1 eV of the edge.", "A density-of-states mass is that of one band with both spins which would hold as many carriers.", "Spin–orbit coupling on its heavy atoms can change the masses markedly.", "The moments are held in their order, which a real crystal may have lost at 300 K. Another order, even of nearly the same energy, can halve or double a heavy mass.", "These masses can depend strongly on the U, and with the same U two codes differed by a quarter in one of our tests. Real carriers in such a crystal may hop as small polarons, which are left out.", "Coordinates of k are in the reciprocal axes of the conventional cell.", "The remaining notes are on the crystal's structure and ground state.", "The gap in r²SCAN+U may be too narrow, but a U on Mo or W can also open a gap in a crystal that is really a metal.", "r²SCAN+U can choose the wrong magnetic order, or give one to a crystal that really has none.", "A U can give moments to a compound with one d electron that really has none, as it does the metal SrVO₃, and VO₂, whose ions really pair."], "caution": "The crystal's structure or ground state is in some doubt; see the notes after the results.", "values": {"electron_mass_mₑ": 1.7, "electron_masses_by_direction_mₑ": {"along a": 0.85, "along c": 2.3, "along b": 7.4}, "electron_density_of_states_mass_mₑ": 3.8, "effective_density_of_conduction_states_at_300_K_per_cm3": 1.8e+20, "conduction_bottom_at": "near k = (0.56, 0, 0.15)", "distance_to_the_next_conduction_band_of_its_spin_eV": 0.22, "distance_to_the_conduction_bottom_of_the_other_spin_eV": 0.55, "hole_mass_mₑ": 1.4, "hole_masses_by_direction_mₑ": {"along c": 0.68, "along b": 2.1, "along a": 3.9}, "hole_density_of_states_mass_mₑ": 1.8, "effective_density_of_valence_states_at_300_K_per_cm3": 6.1e+19, "valence_top_at": "near k = (0.01, 1, 0.21)", "distance_to_the_next_valence_band_of_its_spin_eV": 1.3, "distance_to_the_valence_top_of_the_other_spin_eV": 0.98}, "structure": {"cell": {"a": 6.645, "b": 6.782, "c": 3.209}, "sites": [["In", "2a", 0, 0, 0], ["Mo", "2c", 0.5, 0, 0.5], ["O", "4h", 0.2156, 0, 0.5], ["O", "4i", 0, 0.3165, 0]], "relaxed_in": "r²SCAN+U (U = 2.7 eV on Mo)", "starting_structure": "a calculated one from the Alexandria database"}, "ground_state": {"method": "r²SCAN+U", "program": "dft", "energy_above_hull_meV_per_atom": 8, "magnetic_order": "ferromagnetic", "kind_of_order_is_decided_in_this_method": false}, "notes_on_the_results": {"notes": ["The remaining notes are on the crystal's structure and ground state.", "The magnetic order is undecided, since the lowest states are too close to rank with confidence.", "The gap depends on the order: in r²SCAN+U and on the same k-points, another state, with opposed spins and no net moment, has a gap that is 0.22 eV wider.", "A U works against bonds between atoms of Mo or W, and favours moments in their place: in our tests with r²SCAN, it removed the pairs of MoO₂'s measured structure, and took the real La₂Mo₂O₇ from 9 to 67 meV per atom above the hull. Here such atoms have moments and lie near enough to bond, so those moments, the structure and any gap may be false, and the crystal may seem more stable than it is."]}, "run_times": {"this_property": ["r²SCAN+U single point with band energies, 2 runs (6 atoms, 512 k-points, spin-polarised): 21 s (bands at 2 k-points) and 26 s (bands at 124 k-points) on 4 vCPUs (Intel Xeon).", "r²SCAN+U single point with band energies, 4 runs (6 atoms, 512 k-points, spin-polarised): from 6 s (bands at 274 k-points) to 12 s (bands at 320 k-points) on 16 vCPUs, summing to 37 s.", "BoltzTraP2, band interpolation and Boltzmann transport (6 atoms, 3 bands, 615 irreducible k-points): 5 s on 4 vCPUs (AMD EPYC).", "Together these used 13 vCPU-minutes."]}}